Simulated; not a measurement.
{"formula": "Y2ScN3", "space_group": "Immm", "property": "orbital make-up of the electronic states", "method": {"name": "r²SCAN, with Löwdin's projections of the states", "program": "our DFT code", "known_error": "In our tests on 61 crystals, our DFT code and VASP agreed within 0.05 eV on a centre and 1 point on a share nine times in ten, but another choice of orbitals often changes a share by 10 to 60% of itself, and typically moves a centre by 0.1 eV, or by 0.3 for an early metal's d and 0.7 for a metal's p."}, "notes": ["Our DFT code projects the states on free atoms' orbitals, made orthogonal by Löwdin's method, and our own script averages over energy, so counts and shares are approximate.", "A shell's centre is the mean energy of the middle 80% of its filled states, over all its element's atoms, and its marks are the means around their 10% and 90% points. Its count includes its share of the bonds, so a formally empty shell has one too.", "What a shell has below the lowest energy that is counted, as in the 2s bands of N, O and F, is left out, so its count can be short.", "Energies are from the valence-band top, and states are counted down to −12 eV. A shell may have gaps between its marks, so its centre is a mean and needn't be a level. Weight in a distant band can pull a mark far out, and the centre too.", "The shares of the highest filled and the lowest empty state are means over any states that are degenerate with them. Those within 0.3 eV can differ, since a flatter band nearby can outweigh that state.", "The rest of the states lies in shells that aren't named, such as most elements' outer s, or in no orbital, as between the atoms. Most metals' empty p shells aren't projected on, so their neighbours' counts and shares take in part of that weight.", "The d shells of Y and Sc are wide enough to take in part of the neighbours' states, so their weight in the filled states can be too high."], "caution": "The crystal's structure or ground state is in some doubt; see the notes after the results.", "values": {"filled_shells": {"Y 4d": {"electrons_per_atom": 1.4, "centre_eV": -2.21, "lower_mark_eV": -3.5, "upper_mark_eV": -1.2}, "Sc 3d": {"electrons_per_atom": 1.3, "centre_eV": -2.0, "lower_mark_eV": -3.2, "upper_mark_eV": -1.2}, "N 2p": {"electrons_per_atom": 4.2, "centre_eV": -1.98, "lower_mark_eV": -3.3, "upper_mark_eV": -0.9}}, "shares_within_0.3_eV_of_the_valence_band_top_percent": {"N 2p": 92, "Y 4d": 4, "Sc 3d": 2, "the rest": 3}, "shares_within_0.3_eV_of_the_conduction_band_bottom_percent": {"Y 4d": 62, "Sc 3d": 30, "N 2p": 7, "the rest": 1}, "shares_of_the_highest_filled_state_percent": {"N 2p": 97, "the rest": 3}, "shares_of_the_lowest_empty_state_percent": {"Y 4d": 67, "Sc 3d": 33}}, "structure": {"cell": {"a": 3.366, "b": 4.789, "c": 10.121}, "sites": [["Y", "4i", 0, 0, 0.3346], ["Sc", "2a", 0, 0, 0], ["N", "2d", 0.5, 0, 0.5], ["N", "4j", 0.5, 0, 0.1577]], "relaxed_in": "r²SCAN", "starting_structure": "a calculated one from the Alexandria database"}, "ground_state": {"method": "r²SCAN", "program": "our DFT code", "energy_above_hull_meV_per_atom": 59, "magnetic_order": "none"}, "notes_on_the_results": {"notes": ["The remaining notes are on the crystal's structure and ground state.", "In r²SCAN, a gap as narrow as this crystal's is often half the real one, or less."]}, "run_times": {"this_property": ["Our DFT code, r²SCAN single point with density of states (6 atoms, 9×9×9 k-mesh, 17×17×17 k-mesh for the density of states): 13 s on 16 vCPUs (AMD EPYC)."]}}